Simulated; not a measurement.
{"formula": "K2GeAs2", "space_group": "Ibam", "property": "spin–orbit splittings at the band edges", "method": {"name": "r²SCAN with spin–orbit coupling", "program": "dft", "known_error": "In our tests on 11 semiconductors with no atom heavier than tellurium, r²SCAN's split-off energies were typically 5% under the measured ones (in Carrier and Wei, arXiv:cond-mat/0403409), while its gaps are usually too narrow, and its spin splittings have had only one test against measurement (Sakano et al., arXiv:1205.3005)."}, "notes": ["The bands, and so the gap, were made self-consistent with spin–orbit coupling, with no atom moved.", "The crystal has an inversion, which with time reversal keeps every level twofold, so no band's spins are split.", "Coordinates of k are in the reciprocal axes of the conventional cell."], "caution": "The crystal's structure or ground state is in some doubt; see the notes after the results.", "values": {"r²SCAN_gap_without_the_coupling_eV": 1.13, "r²SCAN_gap_with_the_coupling_eV": 1.13, "valence_top_at": "zone-boundary point k = (0, 1, 0)", "conduction_bottom_at": "near k = (0, 0.98, 0.31)", "valence_spin_splitting_meV": 0, "valence_spin_splitting_coefficient_α_eV_Å": 0, "conduction_spin_splitting_meV": 0, "conduction_spin_splitting_coefficient_α_eV_Å": 0}, "structure": {"cell": {"a": 6.957, "b": 13.291, "c": 6.528}, "sites": [["K", "8j", 0.1662, 0.3575, 0], ["Ge", "4a", 0, 0, 0.25], ["As", "8j", 0.1736, 0.1039, 0]], "relaxed_in": "r²SCAN+rVV10", "starting_structure": "a measured one from the Crystallography Open Database"}, "ground_state": {"method": "r²SCAN+rVV10", "program": "dft", "energy_above_hull_meV_per_atom": 0, "magnetic_order": "none"}, "notes_on_the_results": {"notes": ["Without the coupling, neither edge is a threefold level that lies clear of the other bands, so no split-off energy is given.", "The remaining notes are on the crystal's structure and ground state.", "At its size, the gap in r²SCAN+rVV10 is typically 20 to 40% too narrow, by our tests, and can be under half the real one."]}, "run_times": {"this_property": ["r²SCAN single point, 2 runs (10 atoms): 6 s (32 k-points) and 16 s (128 k-points) on 4 vCPUs (AMD EPYC).", "r²SCAN single point with band energies, 3 runs (10 atoms, 32 k-points): from 12 s (bands at 17 k-points) to 22 s (bands at 61 k-points) on 4 vCPUs (AMD EPYC), summing to 46 s.", "r²SCAN+SOC single point with band energies (10 atoms, 32 k-points, with a search for the band edges over many further k-points): 18 s on 16 vCPUs (AMD EPYC).", "Together these used 9.3 vCPU-minutes."]}}